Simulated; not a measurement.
{"material": "amorphous W₅₄Ta₃₈Ir₈", "nominal_atomic_percent": {"Ir": 8.0, "Ta": 38.0, "W": 54.0}, "how_its_cells_were_made": "The learned potential PET-MAD-S 1.6 cooled 6 melts of about 100 atoms (starting temperature 3200 to 3600 K) at 25 to 85 K/ps, with its pressure corrected to DFT's, to 45% of their starting temperature, and then to 300 K in a few ps. VASP, in r²SCAN at one k-point, without spin, then relaxed each glass's atoms and volume at 0 K. So fast a quench leaves more disorder than a real glass has, and the composition may really crystallise or unmix.", "cells": 6, "density": {"method": "The volume that VASP's r²SCAN gave after the learned potential's quench.", "known_error": "Against 31 measured amorphous metals it was 3% high on average, and its root-mean-square error in a change was 9%.", "g_per_cm3": 17.8}, "resistivity": {"method": "Calculated by the Kubo–Greenwood formula, in r²SCAN without spin, by our plane-wave PAW DFT code, at 500 eV on a shifted 3×3×3 mesh. The formula's delta function is broadened to a half-width of 0.1 eV at 1/e of its height. The cells' conductivities are averaged over the axes and then over the cells. The structure is VASP's relaxed one, with no thermal motion, so the temperature enters only by the Fermi function. Spin–orbit coupling, localisation beyond the cell, and a real sample's impurities, voids and surfaces are left out.", "known_error": "It narrowly missed our bar on 93 measured amorphous metals with under 40% of Mn, Fe and Co. It was about 10% low on average, and the root-mean-square error of the logarithm was 26% (32% among films), against 53% for one constant. By a split made afterwards, the 71 that are based on transition metals give 21% against 28%, with 83% of clearly different pairs in the right order, where our bar is 85%. All ten that measure over 300 µΩ cm came out at 0.4 to 0.7 of that. Only one of the 93 held nitrogen, and none was a boride or phosphide of an early transition metal.", "numerical_tests": "In tests on other cells, a 4×4×4 mesh moved seven resistivities by −2 to +7%. In PBEsol, 200 atoms moved three glasses' by about 1%, and raised a better conductor's by 19%. Our own sum on VASP's matrix elements agreed within 3% in three cells, in r²SCAN and PBEsol.", "cautions": ["Some of these results are doubtful; see the notes after them."], "at_300_k_microohm_cm": 150.0, "its_standard_error_over_the_cells": 5.0, "by_cell_microohm_cm": {"1": 144.0, "2": 169.0, "3": 147.0, "4": 142.0, "5": 140.0, "6": 160.0}, "at_other_broadenings_microohm_cm": {"0.05 eV": 162.0, "0.2 eV": 143.0, "0.4 eV": 137.0}, "notes_on_the_results": {"cautions": ["In cells 1, 3, 4, 5 and 6, Bragg reflections are stronger than in most of our glasses, and such partial order can lower the resistivity.", "In cells 2, 3, 4 and 6, the program found no broadening at which the conductivity is level at 300 K.", "Among the checked alloys that were calculated at 100 to 200 µΩ cm, one constant did as well as this method (22%), so a small difference from another such alloy may not be real."]}}, "thermal_conductivity": {"method": "The electrons' part is from the same Kubo–Greenwood sums, in r²SCAN without spin, by our plane-wave PAW DFT code. The vibrations' part is by the harmonic theory of Allen and Feldman, in r²SCAN without spin, by our plane-wave PAW DFT code. That relaxed the atoms of cells 1 and 2 again, and found the force constants by perturbation theory, at 500 eV and Γ with the levels smeared by 0.2 eV. They were interpolated to 4×4×4 wavevectors, and the theory's delta function was given a standard deviation of 0.43 meV. The structure is frozen at every temperature. Anharmonicity and the long free paths of sound waves are left out.", "known_error": "It failed our check on 17 totals from laboratories, with a root-mean-square error of the logarithm of 44%, against 42% for a guess from one resistivity for all. Without one paper's three Fe–Sn films, whose values are indirect, those are 27 and 39%. By a split made afterwards, the seven non-magnetic ones, all bulk glasses of Zr or Pd, give 9 and 15%, but are too few to judge by. The electrons' part has the resistivity's error. In five non-magnetic glasses the vibrations' part was 0.4 to 0.8 of what the measured total leaves after the Wiedemann–Franz law. Only room temperature was compared.", "total_at_300_k_w_per_m_k": 5.63, "electrons_part_at_300_k_w_per_m_k": 5.03, "their_lorenz_number_v2_per_k2": 2.51e-08, "vibrations_part_at_300_k_w_per_m_k": 0.6, "total_by_temperature_w_per_m_k": {"100 K": 2.12, "150 K": 3.01, "200 K": 3.88, "250 K": 4.75, "300 K": 5.63, "400 K": 7.4, "500 K": 9.17, "600 K": 11.0}}, "thermopower": {"method": "The same Kubo–Greenwood sums, in r²SCAN without spin, by our plane-wave PAW DFT code.", "known_error": "It isn't converged in the mesh or the broadening, and halving or doubling that flipped its sign in about a third of 270 alloys. In three papers' nine glasses, eight of them based on Ca or Ga, its sign was right, and its root-mean-square error was 4 µV/K, against 6 for guessing zero. It didn't follow their changes with composition.", "at_300_k_microvolt_per_k": 2.1, "its_standard_error_over_the_cells": 1.0, "at_other_broadenings_microvolt_per_k": {"0.05 eV": 3.4, "0.2 eV": 1.0}}, "density_of_states": {"method": "Our sums over the same levels, in r²SCAN without spin, by our plane-wave PAW DFT code, each broadened by exp(−x²/s²) with s = 0.15 eV, and counting both spins.", "known_error": "It wasn't checked against measurements. A measured Sommerfeld coefficient is larger than the bare one, by the electrons' coupling to vibrations and spins.", "at_the_fermi_level_per_ev_and_atom": 0.72, "bare_sommerfeld_coefficient_mj_per_k2_and_mole_of_atoms": 1.7, "by_depth_below_the_fermi_level_per_ev_and_atom": {"0.5 eV": 0.86, "1 eV": 0.97, "1.5 eV": 1.08, "2 eV": 1.23, "2.5 eV": 1.25, "3 eV": 1.05, "3.5 eV": 0.86, "4 eV": 0.75, "4.5 eV": 0.75, "5 eV": 0.89, "5.5 eV": 0.78, "6 eV": 0.32, "6.5 eV": 0.15, "7 eV": 0.15, "7.5 eV": 0.08, "8 eV": 0.09}}, "thermodynamics": {"method": "Our harmonic sums over the modes of cells 1 and 2, in r²SCAN without spin, by our plane-wave PAW DFT code, at constant volume and with no part for electrons or spins.", "known_error": "They weren't checked against measurements. They leave out anharmonicity, expansion, the glass transition and the configurational entropy.", "heat_capacity_j_per_g_k": {"100 K": 0.1, "150 K": 0.118, "200 K": 0.125, "250 K": 0.129, "300 K": 0.131, "400 K": 0.133, "500 K": 0.134, "600 K": 0.135}, "vibrational_entropy_at_300_k_j_per_k_and_mole_of_atoms": 38.9, "zero_point_energy_mev_per_atom": 24.5}, "notes_on_the_results": {"remarks": ["1 of the 6 melts showed Bragg peaks at first, and ended amorphous only when cooled again, faster."]}, "run_times": ["r²SCAN ground state and Kubo–Greenwood sums in our DFT code, 6 runs (100 atoms): 333 to 444 s each on 16 vCPUs (AMD EPYC).", "r²SCAN relaxation, perturbation theory and Allen–Feldman sums in our DFT code, 2 runs (100 atoms): 1,009 to 1,044 s each on 16 vCPUs (AMD EPYC)."]}